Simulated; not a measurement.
{"formula": "Cr2ZrO8", "space_group": "P-3m1", "property": "Seebeck coefficient against doping and temperature", "of": {"carriers": "electrons"}, "method": {"name": "Boltzmann equation at a constant relaxation time, on r²SCAN's bands with spin–orbit coupling and without rVV10", "program": "The DFT code and BoltzTraP2 26.3.1", "known_error": "In our only tests with gaps over 1 eV in r²SCAN, on three oxides and TiCoSb, whose gaps reach 2.2 eV, it fell short of all 14 measured coefficients, typically by a third."}, "notes": ["BoltzTraP2 interpolated the bands from 117 k-points that symmetry leaves distinct, and misses further points near the edges by about 2 meV.", "Each mass is that of one parabolic band with as many electrons and the same conductivity or Seebeck coefficient.", "The values without an axis are for grains of all orientations side by side.", "While one sign of carrier conducts, the coefficient depends on how the relaxation time changes with energy, and not on its length. The second set of values has scattering in proportion to the density of states, which in doped crystals missed measurements by more, nearly always falling short, and sometimes had the wrong sign.", "Doping only moves the Fermi level in the static crystal's bands, which is crude at 10²¹ per cm³. Phonon drag and polarons are left out, and whether the crystal can be so doped or so heated isn't calculated.", "The remaining notes are on the crystal's structure and ground state.", "The gap in r²SCAN+rVV10 is typically 20 to 30% too narrow, by our tests."], "caution": "Some of these results are doubtful; see the notes after them.", "structure": {"cell": {"a": 5.708, "c": 5.334}, "sites": [["Cr", "2d", "1/3", "2/3", 0.3172], ["Zr", "1a", 0, 0, 0], ["O", "2d", "1/3", "2/3", 0.6112], ["O", "6i", 0.1739, 0.8261, 0.2183]], "relaxed_in": "r²SCAN+rVV10", "starting_structure": "a guess, made by putting other elements into another crystal's structure, and relaxing or resizing it with learned potentials"}, "values": {"net_doping_per_cm3": [1e+18, 1e+19, 1e+20, 1e+21], "seebeck_coefficient_microvolt_per_K": {"300 K": [-612, -416, -230, -83], "600 K": [-714, -516, -321, -142], "900 K": [-765, -567, -370, -180]}, "seebeck_coefficient_with_scattering_by_density_of_states_microvolt_per_K": {"300 K": [-526, -330, -158, -49], "600 K": [-643, -445, -254, -94], "900 K": [-702, -504, -308, -128]}, "seebeck_coefficient_by_axis_microvolt_per_K": {"a": {"300 K": [-613, -416, -230, -85], "600 K": [-716, -518, -323, -143], "900 K": [-767, -569, -372, -182]}, "c": {"300 K": [-605, -408, -220, -62], "600 K": [-691, -493, -296, -115], "900 K": [-737, -539, -342, -153]}}, "conductivity_over_relaxation_time_1e18_per_ohm_m_s": {"300 K": [0.019, 0.19, 1.9, 18], "600 K": [0.018, 0.18, 1.8, 17], "900 K": [0.016, 0.16, 1.6, 15]}, "conductivity_over_relaxation_time_by_axis_1e18_per_ohm_m_s": {"a": {"300 K": [0.026, 0.26, 2.6, 25], "600 K": [0.025, 0.25, 2.5, 23], "900 K": [0.023, 0.23, 2.2, 21]}, "c": {"300 K": [0.005, 0.05, 0.49, 3.9], "600 K": [0.0041, 0.041, 0.4, 3.3], "900 K": [0.0033, 0.033, 0.32, 2.7]}}, "fermi_level_above_the_conduction_band_bottom_eV": {"300 K": [-0.11, -0.05, 0.02, 0.13], "600 K": [-0.29, -0.17, -0.05, 0.11], "900 K": [-0.49, -0.31, -0.13, 0.08]}, "conductivity_mass_in_electron_masses": {"300 K": [1.5, 1.5, 1.5, 1.6], "600 K": [1.6, 1.6, 1.6, 1.7], "900 K": [1.7, 1.7, 1.8, 1.9]}, "seebeck_mass_in_electron_masses": {"300 K": [2.5, 2.5, 2.7, 2.9], "600 K": [2.8, 2.8, 2.8, 2.8], "900 K": [2.7, 2.7, 2.7, 2.7]}, "highest_power_factor_over_relaxation_time_1e10_W_per_m_K2_s": {"300 K": 13, "600 K": 34, "900 K": 49}, "doping_at_that_power_factor_per_cm3": {"300 K": 5e+20, "600 K": 9e+20, "900 K": 1e+21}, "seebeck_coefficient_at_that_power_factor_microvolt_per_K": {"300 K": -121, "600 K": -150, "900 K": -180}, "gap_of_these_bands_eV": 2.28}, "ground_state": {"method": "r²SCAN+rVV10", "program": "dft", "energy_above_hull_meV_per_atom": 0, "magnetic_order": "none"}, "notes_on_the_results": {"notes": ["The bands have a gap of 2.28 eV, against a gap of 2.30 eV without spin–orbit coupling.", "Within 0.3 eV of their bottom, the conduction bands have minima at A (one valley) and at A (one valley, 0.03 eV higher). Valleys with a barrier of under 15 meV between them count as one.", "The highest power factor is sought among the dopings of 10¹⁷ to 10²¹ per cm³ that give the coefficient the carriers' own sign, and leave the Fermi level within 0.5 eV of the gap. At 900 K it is still rising at one of those limits."]}, "run_times": {"this_property": ["r²SCAN single point, 2 runs (11 atoms): 5 s (80 k-points) and 6 s (336 k-points) on 4 vCPUs (AMD EPYC).", "r²SCAN single point with band energies, 3 runs (11 atoms, 80 k-points): from 5 s (bands at 14 k-points) to 9 s (bands at 76 k-points) on 4 vCPUs (AMD EPYC), summing to 19 s.", "r²SCAN+SOC single point with band energies, 2 runs (11 atoms, 80 k-points): 7 s (bands at 42 k-points) and 23 s (bands at 115 k-points) on 16 vCPUs (Intel Xeon).", "BoltzTraP2, band interpolation and Boltzmann transport (11 atoms, 12 bands, 117 irreducible k-points): 6 s on 4 vCPUs (AMD EPYC).", "BoltzTraP2, band interpolation and search for valleys (11 atoms, 12 bands, 117 irreducible k-points): 2 s on 4 vCPUs (AMD EPYC).", "Together these used 11 vCPU-minutes."]}}